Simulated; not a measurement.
{"formula": "Ba2GdPuO6", "space_group": "Fm-3m", "property": "altermagnetism and spin splitting", "method": {"name": "r²SCAN+U (U = 1 eV on Pu)", "program": "dft", "known_error": "Its classing of a given order agreed with a second analysis for all 137 antiferromagnets in our tests, so it is as sure as the calculated order and structure."}, "notes": ["These values belong to the calculated collinear order, which may well not be the real one, and another order would have others.", "The values leave out spin–orbit coupling.", "The remaining notes are on the crystal's structure and ground state.", "The moments on plutonium are the spins alone, without the orbital moment, which opposes the spin and is usually as large or larger. The real moments on plutonium, and their order, may be quite different, or they may vanish.", "r²SCAN+U can choose the wrong magnetic order, or give one to a crystal that really has none."], "values": {"is_altermagnet": false, "largest_spin_moment_within_a_sphere_μB": 6.82}, "structure": {"cell": {"a": 8.763}, "sites": [["Ba", "8c", 0.25, 0.25, 0.25], ["Gd", "4a", 0, 0, 0], ["Pu", "4b", 0.5, 0.5, 0.5], ["O", "24e", 0.2572, 0, 0]], "relaxed_in": "r²SCAN+U (U = 1 eV on Pu)", "starting_structure": "a guess, made by putting other elements into another crystal's structure, and relaxing or resizing it with learned potentials"}, "ground_state": {"method": "r²SCAN+U", "program": "dft", "energy_above_hull_meV_per_atom": 0, "magnetic_order": "antiferromagnetic"}, "notes_on_the_results": {"notes": ["In the calculated order, Pu spins are opposed in half of the Pu–Pu pairs at 6.20 Å and in all at 8.76 Å. In the calculated order, Gd spins are opposed in half of the Gd–Gd pairs at 6.20 Å and in all at 8.76 Å. The real crystal's pattern can be another.", "It isn't an altermagnet, since a translation takes one spin's atoms to the other's, which makes the two spins' bands the same at every k-point. None of the orders that were searched is one."]}}